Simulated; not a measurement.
{"formula": "CaSc2ZrO6", "space_group": "R3", "property": "band gap under pressure", "method": {"name": "r²SCAN, from cells of slightly less and more volume with the shape and atoms relaxed, at 0 K", "program": "dft", "known_error": "In our tests of r²SCAN on nine mostly stiff crystals without moments, the gap's dE/d ln V was on average 1.0 eV from the measured one and its dE/dP 7 meV per GPa, though a soft crystal's error per GPa can be many times that."}, "notes": ["The remaining notes are on the crystal's structure and ground state.", "The gap in r²SCAN is typically 20 to 30% too narrow, by our tests."], "values": {"gap_slope_with_pressure_meV_per_GPa": 15.7, "gap_slope_with_log_volume_eV": -2.5, "least_direct_gap_slope_with_log_volume_eV": -2.64, "hydrostatic_bulk_modulus_GPa": 159}, "structure": {"cell": {"a": 5.476, "c": 14.448}, "sites": [["Ca", "3a", 0, 0, 0], ["Sc", "3a", 0, 0, 0.2203], ["Sc", "3a", 0, 0, 0.7224], ["Zr", "3a", 0, 0, 0.5124], ["O", "9b", 0.0236, 0.3503, 0.7896], ["O", "9b", 0.0767, 0.7132, 0.2839]], "relaxed_in": "r²SCAN", "starting_structure": "a calculated one from the Alexandria database"}, "ground_state": {"method": "r²SCAN", "program": "dft", "energy_above_hull_meV_per_atom": 41, "band_gap_eV": 4.91, "magnetic_order": "none"}, "notes_on_the_results": {"notes": ["With 2% less and more volume (steps of 0.02 in ln V), and the shape and atoms relaxed, the pressure changes by +3.30 and −3.06 GPa, which is a bulk modulus of 159 GPa. Each 1% of volume changes a by 0.25% and c by 0.50%.", "The r²SCAN gap changes by +48 meV when squeezed and by −52 meV when stretched, so dE/d ln V is −2.50 eV and dE/dP is 15.7 meV per GPa.", "The least direct gap changes by +52 meV when squeezed and by −54 meV when stretched, so its dE/d ln V is −2.64 eV and its dE/dP is 16.6 meV per GPa."]}, "run_times": {"this_property": ["r²SCAN relaxation in a fixed cell, 5 runs (10 atoms, 7×7×7 k-mesh): from 11 s (3 steps) to 18 s (5 steps) on 16 vCPUs (Intel Xeon), summing to 66 s.", "r²SCAN single point with band energies, 3 runs (10 atoms, bands at 55 k-points): from 18 s (4×4×4 k-mesh) to 21 s (98 k-points) on 4 vCPUs (Intel Xeon), summing to 60 s.", "Together these used 22 vCPU-minutes."]}}